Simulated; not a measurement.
{"formula": "Ba2Pd4AuIn3", "space_group": "P-4m2", "property": "electric field gradients and quadrupole couplings", "method": {"name": "r²SCAN", "program": "our DFT code", "known_error": "These runs use's own PAW data, which differ from the ground state's."}, "notes": ["The gradients are for atoms at rest. Vzz is the tensor's principal value of largest size. A coupling is the size of eQVzz/h, for the isotope's tabulated quadrupole moment Q (Stone, IAEA, INDC(NDS)-0833, 2021). A site's number counts its element's sites in the structure's order.", "Spin–orbit coupling is left out, which can move the gradients at and beside Au and In. In our tests it moved some heavy elements' by next to nothing, and Bi's in Bi₂Se₃ by over half."], "structure": {"cell": {"a": 4.776, "c": 10.642}, "sites": [["Ba", "2g", 0, 0.5, 0.2501], ["Pd", "1a", 0, 0, 0], ["Pd", "1b", 0.5, 0.5, 0], ["Pd", "2g", 0, 0.5, 0.631], ["Au", "1c", 0.5, 0.5, 0.5], ["In", "1d", 0, 0, 0.5], ["In", "2g", 0, 0.5, 0.8837]], "relaxed_in": "r²SCAN", "starting_structure": "a calculated one from the Alexandria database"}, "values": {"sites": {"Ba": {"Vzz_1e21_V_per_m2": 0.79, "asymmetry": 0.58, "isotope": "137Ba", "quadrupole_coupling_size_MHz": 4.52, "highest_NQR_line_MHz": 2.38}, "Pd1": {"Vzz_1e21_V_per_m2": 6.74, "asymmetry": 0.0, "isotope": "105Pd", "quadrupole_coupling_size_MHz": 108, "highest_NQR_line_MHz": 32.3}, "Pd2": {"Vzz_1e21_V_per_m2": 7.88, "asymmetry": 0.0, "isotope": "105Pd", "quadrupole_coupling_size_MHz": 126, "highest_NQR_line_MHz": 37.7}, "Pd3": {"Vzz_1e21_V_per_m2": 5.37, "asymmetry": 0.15, "isotope": "105Pd", "quadrupole_coupling_size_MHz": 85.7, "highest_NQR_line_MHz": 25.6}, "Au": {"Vzz_1e21_V_per_m2": 9.1, "asymmetry": 0.0, "Vzz_axis": "along c", "isotope": "197Au", "quadrupole_coupling_size_MHz": 120, "highest_NQR_line_MHz": 60.2}, "In1": {"Vzz_1e21_V_per_m2": -1.51, "asymmetry": 0.0, "isotope": "115In", "quadrupole_coupling_size_MHz": 28.1, "highest_NQR_line_MHz": 4.69}, "In2": {"Vzz_1e21_V_per_m2": -5.42, "asymmetry": 0.24, "isotope": "115In", "quadrupole_coupling_size_MHz": 101, "highest_NQR_line_MHz": 16.8}}}, "ground_state": {"method": "r²SCAN", "program": "our DFT code", "energy_above_hull_meV_per_atom": 84, "magnetic_order": "none"}, "notes_on_the_results": {"notes": ["By Löwdin's projections in our DFT code, Au's d orbitals hold 9.73 electrons, and dxy + dx²−y² − (dxz + dyz)/2 − dz² is −0.02, with z along the axis of Vzz. These counts move charge from anions to cations, so they compare only between sites with like neighbours, and to about 0.03 electron. A positive imbalance makes Vzz more positive, but uneven p orbitals, which aren't counted, often outweigh it.", "The gradient at Pd1, Pd2 and Pd3 is what is left of large parts that cancel. In our repeats of gradients over 0.3 × 10²¹ V/m² that passed our other checks, our DFT code's and VASP's sizes differed by over a quarter at 3 of 36 sites of Pd.", "The gradient at Au is less sure than the known error says. Those of linear gold(I) were 11 to 38% too small, and those of square-planar gold(III) up to 1.9 mm/s off, most of all where the measured one is near zero.", "At Ba, Pd1, Pd2, Pd3, In1 and In2, a coarser mesh of k-points may change the gradient by up to a quarter, or by 0.04 × 10²¹ V/m² where it is small."]}, "run_times": {"this_property": ["Our DFT code, r²SCAN single point with electric field gradients (10 atoms, 1,620 k-points): 53 s on 4 vCPUs (AMD EPYC).", "Our DFT code, r²SCAN single point with electric field gradients on a coarser k-mesh as a check (10 atoms, 768 k-points): 95 s on 4 vCPUs (Intel Xeon).", "Our DFT code, r²SCAN single point (10 atoms, 384 k-points): 51 s on 4 vCPUs (AMD EPYC).", "Together these used 13 vCPU-minutes."]}}